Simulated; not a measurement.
{"series": "N between two crystals of Al-terminated CuAl2(110)", "what_changes": "its amount", "about": "These values are gathered from the members' own records, and the series may have further members that aren't given here. A pair of members is compared in the methods that have both. The methods disagree on it if two put it in opposite orders, each by more than any stated margin, and it's otherwise too close to tell if one is within that margin. Signs are counted likewise. A percentage is null where the mean size is within the margin. Agreement between methods doesn't show that they're right.", "quantities": [{"quantity": "the specific resistance at 300 K, in fΩ m²", "methods_and_checks": ["Landauer transmission at zero bias between perfect leads, by plane-wave DFT, with every method on one structure. The value is 1/G − (1/G₁ + 1/G₂)/2, where G₁ and G₂ are the ballistic conductances of the two leads alone. A join with foreign atoms is in the lowest form that was found with the conductors' faces free to rearrange, and not as a process would leave it. Leads of one conductor are aligned or twinned, so their clean join has no ordinary grain boundary and little or no resistance, whereas two conductors' has its own. Its values can differ twofold between nearly tied forms, or between repeats. This method missed its lab check. On sharp joins of 27 pairs of elemental metals, the main method differed from the resistances measured in cold, mostly sputtered multilayers by a factor of 1.8 on average, with 16 too high, and several off by over threefold. A magnet counted by a quarter of the sum of its two spins' resistances. Without the 4 pairs that mix most in those samples the mean factor was 1.6. Where two pairs' measurements differ by over 75%, it ordered them rightly 83% of the time. Through a layer of h-BN it was many orders of magnitude under the one measurement, whose transferred sheet may not have been in clean contact. We found no usable measurement for a conducting liner, a residue or a compound's join."], "members": [{"member": "about 3 N atoms per nm²", "note": "It has 3.3 per nm². From the bottom up, the repeat's layers of atoms around the N are 3 Al / 6 Cu / 3 Al / 6 Al + 2 N / 3 Al / 6 Cu / 3 Al, with 0.9, 0.7, 1.5, 1.5, 0.7 and 0.9 Å between their mean heights. The plane there that the fewest bonds between the leads' atoms cross has 86% as many as in the lower crystal, counting a bond as fading from 2.63 to 2.94 Å. Other forms, in r²SCAN: 0.604 (0.03 J/m² higher) and 0.647 (0.04 J/m² higher).", "r²SCAN": 0.863, "PBEsol": 0.816, "LAK": 0.887}, {"member": "about 7.5 N atoms per nm²", "note": "It has 8.2 per nm². From the bottom up, the repeat's layers of atoms around the N are 6 Al + 6 Cu (over 1.9 Å) / 5 Al + 4 N / 3 Al + 1 N / 1 Cu / 6 Cu + 3 Al (over 1.1 Å) / 3 Al, with 2.3, 1.3, 0.7, 1.4 and 1.0 Å between their mean heights. The plane there that the fewest bonds between the leads' atoms cross has 29% as many as in the lower crystal, counting a bond as fading from 2.63 to 2.94 Å. Other forms, in r²SCAN: 3.4 (0.01 J/m² higher) and 3.07 (0.01 J/m² higher).", "r²SCAN": 2.66, "PBEsol": 2.45, "LAK": 2.77}, {"member": "about 12 N atoms per nm²", "note": "It has 11.5 per nm². From the bottom up, the repeat's layers of atoms around the N are 3 Al / 6 Cu + 1 Al / 2 Al + 1 Cu / 8 Al + 7 N (over 2.1 Å) / 3 Al / 6 Cu + 3 Al (over 1.0 Å), with 0.9, 0.9, 2.2, 2.2 and 1.0 Å between their mean heights. The plane there that the fewest bonds between the leads' atoms cross has 1% as many as in the lower crystal, counting a bond as fading from 2.63 to 2.94 Å. In LAK: a crystal's potential in the slab strays from its bulk's by over 0.15 eV somewhere, so the slab may be too short. Other forms, in r²SCAN: 6.22 (0.00 J/m² higher) and 6.43 (0.03 J/m² higher).", "r²SCAN": 6.32, "PBEsol": 5.08, "LAK": 6.81}], "agreement": {"margin": 0.02, "all methods": {"on_each_member's_sign": {"agree": 3, "disagree": 0}, "on_each_pair's_order": {"agree": 3, "disagree": 0}}, "PBEsol against r²SCAN": {"on_each_member's_sign": {"agree": 3, "disagree": 0}, "on_each_pair's_order": {"agree": 3, "disagree": 0}, "mean_difference": -0.499, "mean_absolute_difference_as_percent_of_the_mean_size": 15.2, "mean_absolute_difference_in_changes_between_members_as_percent_of_their_mean_size": 21.9}, "LAK against r²SCAN": {"on_each_member's_sign": {"agree": 3, "disagree": 0}, "on_each_pair's_order": {"agree": 3, "disagree": 0}, "mean_difference": 0.208, "mean_absolute_difference_as_percent_of_the_mean_size": 6.3, "mean_absolute_difference_in_changes_between_members_as_percent_of_their_mean_size": 8.5}}}, {"quantity": "the least work of separation that was found, with the foreign atoms free to take either face, in J/m²", "methods_and_checks": ["Plane-wave DFT, at 0 K, with the other methods as single points. A join with foreign atoms is in the lowest form that was found with the conductors' faces free to rearrange, and not as a process would leave it. Leads of one conductor are aligned or twinned, so their clean join has no ordinary grain boundary and little or no resistance, whereas two conductors' has its own. Its values can differ twofold between nearly tied forms, or between repeats. The work of separation is the least that was found for a cut at the join, with the foreign atoms free to take any place on either face, so a fast crack may need more. The leads' atoms only relax after each such move, though that can rebuild a face. None comes from or goes to the bulk on parting, so the faces keep any vacancies of the join. Works of adhesion missed our lab check, on 12 similar pairs, nearly all with Cu. Clean cells at 0 K differed from the measurements, most of which were made hot, by 99% of their size on average (10 too high)."], "members": [{"member": "about 3 N atoms per nm²", "note": "It has 3.3 per nm². From the bottom up, the repeat's layers of atoms around the N are 3 Al / 6 Cu / 3 Al / 6 Al + 2 N / 3 Al / 6 Cu / 3 Al, with 0.9, 0.7, 1.5, 1.5, 0.7 and 0.9 Å between their mean heights. The plane there that the fewest bonds between the leads' atoms cross has 86% as many as in the lower crystal, counting a bond as fading from 2.63 to 2.94 Å.", "r²SCAN": 2.39, "PBEsol": 2.58, "RPBE": 1.93}, {"member": "about 7.5 N atoms per nm²", "note": "It has 8.2 per nm². From the bottom up, the repeat's layers of atoms around the N are 6 Al + 6 Cu (over 1.9 Å) / 5 Al + 4 N / 3 Al + 1 N / 1 Cu / 6 Cu + 3 Al (over 1.1 Å) / 3 Al, with 2.3, 1.3, 0.7, 1.4 and 1.0 Å between their mean heights. The plane there that the fewest bonds between the leads' atoms cross has 29% as many as in the lower crystal, counting a bond as fading from 2.63 to 2.94 Å. On parting, 6 Al of the leads moved by over 1 Å (up to 2.1), and the work includes whatever that rebuilding gains.", "r²SCAN": 1.74, "PBEsol": 1.87, "RPBE": 1.32}, {"member": "about 12 N atoms per nm²", "note": "It has 11.5 per nm². From the bottom up, the repeat's layers of atoms around the N are 3 Al / 6 Cu + 1 Al / 2 Al + 1 Cu / 8 Al + 7 N (over 2.1 Å) / 3 Al / 6 Cu + 3 Al (over 1.0 Å), with 0.9, 0.9, 2.2, 2.2 and 1.0 Å between their mean heights. The plane there that the fewest bonds between the leads' atoms cross has 1% as many as in the lower crystal, counting a bond as fading from 2.63 to 2.94 Å. On parting, 8 Al of the leads moved by over 1 Å (up to 3.2), and the work includes whatever that rebuilding gains.", "r²SCAN": 1.32, "PBEsol": 1.5, "RPBE": 0.86}], "agreement": {"margin": 0.05, "all methods": {"on_each_member's_sign": {"agree": 3, "disagree": 0}, "on_each_pair's_order": {"agree": 3, "disagree": 0}}, "PBEsol against r²SCAN": {"on_each_member's_sign": {"agree": 3, "disagree": 0}, "on_each_pair's_order": {"agree": 3, "disagree": 0}, "mean_difference": 0.167, "mean_absolute_difference_as_percent_of_the_mean_size": 9.2, "mean_absolute_difference_in_changes_between_members_as_percent_of_their_mean_size": 5.6}, "RPBE against r²SCAN": {"on_each_member's_sign": {"agree": 3, "disagree": 0}, "on_each_pair's_order": {"agree": 3, "disagree": 0}, "mean_difference": -0.447, "mean_absolute_difference_as_percent_of_the_mean_size": 24.6, "mean_absolute_difference_in_changes_between_members_as_percent_of_their_mean_size": 3.7}}}]}